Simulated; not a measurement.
{"formula": "TlCuGa2Br8", "space_group": "P-3", "property": "refractive index and optical absorption", "method": {"name": "r²SCAN+rVV10 by independent particles, moved to HSE06's gap, without excitons, local fields, phonons or spin–orbit coupling", "program": "dft", "known_error": "In our tests on 54 crystals with direct gaps over 1.2 eV, it missed the refractive index measured below the gap by 3% on average, while Abbe numbers were about a quarter too high, and absorption near the edge was often only half the measured."}, "notes": ["If p, d or f levels of Tl form a band edge, spin–orbit coupling mixes them, which can brighten a weak or forbidden transition, though not one that parity forbids.", "The onsets share the error of HSE06's gap. In our tests on 80 compounds of Cu or Ag, HSE06 missed the measured gap by 0.35 eV on average, and was usually too narrow.", "In our tests on five halides of Tl or Pb, HSE06's gap with the coupling was 0.4 to 1.0 eV narrower than the measured one.", "The remaining notes are on the crystal's structure and ground state.", "r²SCAN binds monovalent Cu in halides too weakly against divalent Cu and the metal, by 0.3 to 0.5 eV for each Cu atom in our tests against measurement. So it makes the real CuCl, CuBr and CuI unstable, and halides with less Cu too stable.", "r²SCAN+rVV10 puts Cu's and Ag's filled d levels too high, so such a compound's gap is typically 1 to 2 eV too narrow, and can close."], "values": {"refractive_index_at_long_wavelengths": 2.0, "electronic_permittivity": 3.98, "refractive_index_at_589_nm": 2.06, "refractive_index_at_589_nm_by_polarisation": {"across c": 2.06, "along c": 2.05}, "birefringence_at_long_wavelengths": 0.012, "birefringence_at_589_nm": 0.014, "abbe_number": 22, "onset_of_direct_absorption_at_1_per_μm_eV": 3.6, "onset_above_band_gap_eV": 0.44, "onset_of_direct_absorption_at_10_per_μm_eV": 3.91, "direct_absorption_at_589_nm_per_μm": 0, "efficiency_of_an_ideal_solar_cell_0.5_μm_thick_by_direct_absorption_percent": 1.1}, "structure": {"cell": {"a": 6.55, "c": 9.254}, "sites": [["Tl", "1a", 0, 0, 0], ["Cu", "1b", 0, 0, 0.5], ["Ga", "2d", "1/3", "2/3", 0.2528], ["Br", "2d", "1/3", "2/3", 0.0006], ["Br", "6g", -0.0042, 0.3204, 0.3295]], "relaxed_in": "r²SCAN+rVV10", "starting_structure": "a calculated one from the Alexandria database"}, "ground_state": {"method": "r²SCAN+rVV10", "program": "dft", "energy_above_hull_meV_per_atom": 29, "magnetic_order": "none"}, "notes_on_the_results": {"notes": ["Every transition is moved up by 1.36 eV, which makes the least direct gap 3.19 eV, as in HSE06. The band gap in HSE06 is 3.16 eV, and without phonons nothing is absorbed between the two.", "The transition across r²SCAN+rVV10's least direct gap, at Γ, is forbidden or nearly so: its Kane energy 2|p|²/m is under 0.01 eV. The first transition at that point whose mean Kane energy is 1 eV or more lies 1.90 eV higher.", "Direct absorption that is under 1 per μm, but can still matter in a thick piece, begins at the least direct gap of 3.19 eV.", "The polarisations' onsets lie close together: their spread, from where one reaches 1 per μm to where all do, is 0.03 eV.", "Up to 10 eV, the mean ε₂, smoothed by 0.1 eV, has peaks of 2.3 at 4.1 eV, 0.91 at 4.7 eV, 7.7 at 6.9 eV and 5.7 at 9.3 eV.", "Sunlight (AM1.5G) offers 1.2 mA/cm² above the band gap of 3.16 eV, of which a film 500 nm thick on a mirror, with no reflection at its front, absorbs 0.4. With only the radiative loss of a perfect absorber with that gap, a film's efficiency would be 1.1%."]}, "run_times": {"this_property": ["HSE06 single point (12 atoms, 24 k-points): 16 s on 16 vCPUs (Intel Xeon).", "r²SCAN+rVV10 single point with independent-particle optics (12 atoms, 48 k-points, 119 bands, k·p interpolation between the k-points): 37 s on 4 vCPUs (Intel Xeon).", "r²SCAN+rVV10 single point with independent-particle optics (12 atoms, 48 k-points, 1 k-point for the optics, 23 empty bands): 27 s on 4 vCPUs (Intel Xeon).", "Together these used 8.5 vCPU-minutes."]}}